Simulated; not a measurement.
{"formula": "Pd3VTe4", "space_group": "P-43m", "property": "band gap", "method": {"name": "HSE06, without phonons or spin–orbit coupling", "program": "dft", "known_error": "In our tests HSE06 left no gap in two magnets that are measured to have one of about 1 eV or more."}, "notes": ["The calculation keeps the crystal's symmetry, so it could miss a gap that needs orbitals or charges to order, or atoms to pair.", "The remaining notes are on the crystal's structure and ground state.", "r²SCAN+rVV10 can give a metal moments that are too large, or that the real one lacks, and can choose the wrong order."], "structure": {"cell": {"a": 5.959}, "sites": [["Pd", "3c", 0, 0.5, 0.5], ["V", "1b", 0.5, 0.5, 0.5], ["Te", "4e", 0.2446, 0.2446, 0.2446]], "relaxed_in": "r²SCAN+rVV10", "starting_structure": "a calculated one, made by putting other elements into a structure from the Materials Project or the Crystallography Open Database and relaxing it with the learned potential PET-OMat"}, "values": {"band_gap_eV": 0.0}, "ground_state": {"method": "r²SCAN+rVV10", "program": "dft", "energy_above_hull_meV_per_atom": 137, "band_gap_eV": 0.0, "band_gap_with_spin_orbit_eV": 0.0, "magnetic_order": "ferromagnetic"}, "notes_on_the_results": {"notes": ["Neither spin has a gap at the Fermi level in HSE06."]}, "run_times": {"this_property": ["HSE06 single point with band energies (8 atoms, 108 k-points, bands at 6 k-points, spin-polarised): 65 s on 16 vCPUs (AMD EPYC).", "HSE06 single point with band energies (8 atoms, 108 k-points, bands at 6 k-points, spin-polarised): 57 s on 32 vCPUs (AMD EPYC).", "PBEsol+U single point, 4 runs (8 atoms, 3×3×3 k-mesh, spin-polarised): 8 to 11 s each on 4 vCPUs (AMD EPYC), summing to 40 s.", "PBEsol+U search for the lowest filling of the orbitals (8 atoms, 3×3×3 k-mesh, spin-polarised, light settings): 21 s on 4 vCPUs (AMD EPYC).", "Together these used 52 vCPU-minutes."]}}